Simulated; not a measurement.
{"formula": "KNaPuSe3", "space_group": "P2_1/m", "property": "Bader charges", "method": {"name": "r²SCAN+rVV10, with Bader's analysis of the density", "program": "our DFT code", "known_error": "In our tests on over 100 crystals, our DFT code's and VASP's mean charges of an element differed by 0.01 e in the median, and by about 0.3 e at most, in perchlorates, where our DFT code's match a calculation with all the electrons."}, "notes": ["Sites are numbered by element in the order of the structure's list, and are given only where an element's atoms differ by 0.05 e or more.", "A Bader charge is not an oxidation state: in a salt it's usually smaller, and in an alloy it also counts how the atoms share the space.", "Our own script averages the atoms' charges, and gives any maximum of the density on a bond between two like atoms of a non-metal or metalloid to those atoms.", "The values leave out spin–orbit coupling.", "The remaining notes are on the crystal's structure and ground state.", "A partly filled 5f shell has several states in r²SCAN, and a calculation can end in one that is up to 0.1 eV per atom above the lowest, with another gap and another ranking of the magnetic orders.", "r²SCAN puts the filled 5f levels of plutonium too high and the empty ones too low, so the real gap may be much wider than r²SCAN's.", "r²SCAN+rVV10 can choose the wrong magnetic order, or give one to a crystal that really has none."], "caution": "The crystal's structure or ground state is in some doubt; see the notes after the results.", "structure": {"cell": {"a": 7.684, "b": 4.28, "c": 10.25, "beta": 92.01}, "sites": [["K", "2e", 0.0796, 0.25, 0.1618], ["Na", "2e", 0.7632, 0.25, 0.5067], ["Pu", "2e", 0.4162, 0.25, 0.8144], ["Se", "2e", 0.1181, 0.25, 0.667], ["Se", "2e", 0.4405, 0.25, 0.3264], ["Se", "2e", 0.6944, 0.25, 0.0151]], "relaxed_in": "r²SCAN+rVV10", "starting_structure": "a calculated one from the Alexandria database"}, "values": {"mean_charges_e": {"K": 0.79, "Na": 0.86, "Pu": 1.82, "Se": -1.16}, "charges_of_unlike_sites_e": {"Se1": -1.18, "Se2": -1.17, "Se3": -1.12}, "mean_basin_volumes_Å3": {"K": 20.8, "Na": 10.1, "Pu": 20.6, "Se": 39.0}}, "ground_state": {"method": "r²SCAN+rVV10", "program": "our DFT code", "energy_above_hull_meV_per_atom": 57, "magnetic_order": "ferromagnetic", "kind_of_order_is_decided_in_this_method": false}, "notes_on_the_results": {"notes": ["The remaining notes are on the crystal's structure and ground state.", "The ground state's moments on plutonium are the spins alone, without the orbital moments that spin–orbit coupling brings. The real moments on plutonium, and their order, may be quite different, or they may vanish.", "The magnetic order is undecided, since the lowest states are too close to rank with confidence.", "The magnetic order is in doubt, since the runs that ranked the orders may have filled the orbitals differently.", "An earlier run with moments ended about 11 meV per atom below the ground state that is given, in a state of the electrons that the final runs didn't find again. So the crystal's energy is probably too high by about that, and the differences between its magnetic orders are in doubt."]}, "run_times": {"this_property": ["Our DFT code, r²SCAN+rVV10 single point with Bader charges (12 atoms, 120 k-points, spin-polarised): 69 s on 16 vCPUs (Intel Xeon)."]}}